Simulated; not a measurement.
{"formula": "Nb2Ru5SnB2", "space_group": "P4/mbm", "property": "Mössbauer parameters", "of": {"nucleus": "99Ru"}, "method": {"name": "r²SCAN", "program": "dft", "known_error": "In our tests its isomer shifts missed 11 measured ones by 0.06 mm/s on average, of a range of 1.9."}, "notes": ["The parameters are for atoms at rest. Velocities are for the γ ray of 89.4 keV. The coupling is eQVzz, for the excited level's tabulated quadrupole moment Q of +231 mb (Stone, IAEA, INDC(NDS)-0833, 2021). A site's number counts its element's sites in the structure's order.", "The isomer shift is against Ru metal, from the density at the nucleus by a straight line that is fitted to the measured shifts of 11 sites. Four of those are complex ions, which we calculated in salts of our own choice. We haven't compared this nucleus's calculated couplings with measured ones.", "Spin–orbit coupling is left out, which can move the gradients at and beside Sn. In our tests it moved some heavy elements' by next to nothing, and Bi's in Bi₂Se₃ by over half."], "values": {"sites": {"Ru1": {"isomer_shift_mm_per_s": -0.11, "quadrupole_coupling_mm_per_s": 0.44, "Vzz_1e21_V_per_m2": 5.74, "asymmetry": 0.3, "Vzz_axis": "along c"}, "Ru2": {"isomer_shift_mm_per_s": -0.31, "quadrupole_coupling_mm_per_s": -0.09, "Vzz_1e21_V_per_m2": -1.21, "asymmetry": 0.45, "Vzz_axis": "at right angles to c"}}, "mean_isomer_shift_mm_per_s": -0.27}, "structure": {"cell": {"a": 9.43, "c": 3.008}, "sites": [["Nb", "4g", 0.1765, 0.6765, 0], ["Ru", "2c", 0, 0.5, 0.5], ["Ru", "8j", 0.0707, 0.2216, 0.5], ["Sn", "2a", 0, 0, 0], ["B", "4g", 0.3783, 0.8783, 0]], "relaxed_in": "r²SCAN", "starting_structure": "a calculated one from the Alexandria database"}, "ground_state": {"method": "r²SCAN", "program": "dft", "energy_above_hull_meV_per_atom": 0, "magnetic_order": "none"}, "notes_on_the_results": {"notes": ["At Ru2, a coarser mesh of k-points changes the quadrupole coupling by 0.01 mm/s.", "By Löwdin's projections, Ru1's d orbitals hold 7.20 electrons, and dxy + dx²−y² − (dxz + dyz)/2 − dz² is +0.06, with z along the axis of Vzz; Ru2's d orbitals hold 7.38 electrons, and dxy + dx²−y² − (dxz + dyz)/2 − dz² is +0.02, with z along the axis of Vzz. These counts move charge from anions to cations, so they compare only between sites with like neighbours, and to about 0.03 electron. A positive imbalance makes Vzz more positive, but uneven p orbitals, which aren't counted, often outweigh it."]}, "run_times": {"this_property": ["r²SCAN single point with electric field gradients, 2 runs (20 atoms): 16 s (324 k-points) and 19 s (700 k-points) on 16 vCPUs (AMD EPYC).", "r²SCAN single point (20 atoms, 324 k-points): 19 s on 16 vCPUs (AMD EPYC).", "Together these used 14 vCPU-minutes."]}}